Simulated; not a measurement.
{"formula": "Hf2ZrAuN", "space_group": "P4/mmm", "property": "electric field gradients and quadrupole couplings", "method": {"name": "r²SCAN", "program": "dft", "known_error": "These runs use's own PAW data, which differ from the ground state's."}, "notes": ["The gradients are for atoms at rest. Vzz is the tensor's principal value of largest size. A coupling is the size of eQVzz/h, for the isotope's tabulated quadrupole moment Q (Stone, IAEA, INDC(NDS)-0833, 2021).", "Spin–orbit coupling is left out, which can move the gradients at and beside Hf and Au. In our tests it moved some heavy elements' by next to nothing, and Bi's in Bi₂Se₃ by over half."], "caution": "Some of these results are doubtful; see the notes after them.", "values": {"sites": {"Hf": {"Vzz_1e21_V_per_m2": -33.9, "asymmetry": 0.05, "isotope": "177Hf", "quadrupole_coupling_size_MHz": 2762, "highest_NQR_line_MHz": 592}, "Zr": {"Vzz_1e21_V_per_m2": -13.4, "asymmetry": 0.0, "isotope": "91Zr", "quadrupole_coupling_size_MHz": 57.0, "highest_NQR_line_MHz": 17.1}, "Au": {"Vzz_1e21_V_per_m2": 3.62, "asymmetry": 0.0, "Vzz_axis": "along c", "isotope": "197Au", "quadrupole_coupling_size_MHz": 47.8, "highest_NQR_line_MHz": 23.9}, "N": {"Vzz_1e21_V_per_m2": -0.2, "asymmetry": 0.0, "isotope": "14N", "quadrupole_coupling_size_MHz": 0.098, "highest_NQR_line_MHz": 0.074}}}, "structure": {"cell": {"a": 4.388, "c": 4.442}, "sites": [["Hf", "2e", 0, 0.5, 0.5], ["Zr", "1a", 0, 0, 0], ["Au", "1c", 0.5, 0.5, 0], ["N", "1b", 0, 0, 0.5]], "relaxed_in": "r²SCAN", "starting_structure": "a calculated one from the Alexandria database"}, "ground_state": {"method": "r²SCAN", "program": "dft", "energy_above_hull_meV_per_atom": 103, "magnetic_order": "none"}, "notes_on_the_results": {"notes": ["By Löwdin's projections in the DFT code, Au's d orbitals hold 9.49 electrons, and dxy + dx²−y² − (dxz + dyz)/2 − dz² is +0.01, with z along the axis of Vzz. These counts move charge from anions to cations, so they compare only between sites with like neighbours, and to about 0.03 electron. A positive imbalance makes Vzz more positive, but uneven p orbitals, which aren't counted, often outweigh it.", "The gradient at Au is less sure than the known error says. Those of linear gold(I) were 11 to 38% too small, and those of square-planar gold(III) up to 1.9 mm/s off, most of all where the measured one is near zero.", "At Hf, Zr and N, a coarser mesh of k-points may change the gradient by up to a quarter, or by 0.04 × 10²¹ V/m² where it is small."]}, "run_times": {"this_property": ["r²SCAN single point with electric field gradients (5 atoms, 4,394 k-points): 68 s on 4 vCPUs (Intel Xeon).", "r²SCAN single point with electric field gradients on a coarser k-mesh as a check (5 atoms, 2,000 k-points): 19 s on 4 vCPUs (Intel Xeon).", "r²SCAN single point (5 atoms, 1,008 k-points): 14 s on 4 vCPUs (AMD EPYC).", "Together these used 6.7 vCPU-minutes."]}}